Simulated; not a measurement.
{"formula": "Mg3Se2S", "space_group": "Immm", "property": "lattice thermal conductivity", "of": {"temperature_K": 300}, "method": {"name": "the phonons' Boltzmann equation with three-phonon, four-phonon and isotope scattering, and wave-like tunnelling between branches, on forces from r²SCAN", "program": "The DFT code, phono3py 4.13 and FourPhonon 1.3, with our own scripts for the force constants", "known_error": "In our test of r²SCAN near 300 K on 44 crystals that are bonded in three dimensions, it lay typically 13% above single crystals' measured values and 50% above polycrystals', and one in ten was off by a factor of 2."}, "notes": ["Se and S are ordered here on sites with like surroundings, over which a real sample may mix them at random. The conductivity is the ordered model's. Scattering by disorder is left out, so the disordered alloy's may be several times lower, above all where it mixes unlike masses.", "The conductivity is a mean over directions, for the perfect lattice as it is at 0 K, whether or not that survives to this temperature.", "The force constants were fitted to the forces in 156 randomly displaced supercells, with Born charges found by perturbation theory with r²SCAN.", "The strongest bonds set the cubic forces' share, which says little of a loosely held atom.", "The carriers' medians are weighted by the heat that each mode carries, and that of the free path needn't be the product of the other two. These medians follow whichever modes still carry the heat, so more scattering can raise them.", "Branches are counted from the lowest at each wavevector.", "The phonons' mesh has 2,210 wavevectors, and a listed mode's share of the heat is that of all its equivalent wavevectors together. The modes nearest Γ also stand for the longer waves that the mesh misses, so their shares, and those of the lowest frequencies, depend on the mesh.", "Tunnelling between branches is in the conductivity, and is left out of the shares of the heat and of the medians.", "The grains' walls are taken to scatter every phonon. The values by axis within one grain have the bulk crystal's tunnelling.", "An element's sites are numbered in the order in which the structure lists them.", "Wavevectors q are in the reciprocal axes of the conventional cell.", "The remaining notes are on the crystal's structure and ground state.", "The gap in r²SCAN is typically 20 to 30% too narrow, by our tests."], "values": {"conductivity_W_per_m_K": 5.8, "conductivity_by_axis_W_per_m_K": {"a": 6.0, "b": 5.9, "c": 5.4}, "isotopically_pure_conductivity_W_per_m_K": 5.9, "conductivity_in_100_nm_grains_W_per_m_K": 3.1, "conductivity_by_axis_within_one_100_nm_grain_W_per_m_K": {"a": 3.4, "b": 3.1, "c": 2.9}, "frequency_below_which_heat_is_carried_in_100_nm_grains_cm-1": {"50%": 90, "90%": 207}, "percent_of_heat_by_the_lowest_three_branches_in_100_nm_grains": 68, "lattice_thermal_diffusivity_mm2_per_s": 2.9, "isochoric_heat_capacity_MJ_per_m3_K": 1.97, "heat_carriers": {"median_free_path_nm": 68, "median_speed_km_per_s": 3.4, "median_lifetime_ps": 24, "percent_of_heat_capacity_that_carries_half_the_heat": 0.32}, "frequency_below_which_heat_is_carried_cm-1": {"50%": 53, "90%": 142}, "percent_of_heat_by_frequency_cm-1": {"0 to 25": 22, "25 to 50": 27, "50 to 75": 15, "75 to 100": 13, "100 to 125": 10, "125 to 150": 5, "150 to 175": 2, "175 to 200": 1, "200 to 225": 1, "over 225": 5}, "percent_of_heat_by_branch": {"1": 21, "2": 44, "3": 17, "4": 3, "5": 3, "6": 1, "7 to 18": 10}, "modes_that_carry_the_most_heat": [{"branch": 2, "at": "q = (0, 1/13, 0)", "equivalent_wavevectors": 2, "frequency_cm-1": 18, "speed_km_per_s": 3.6, "lifetime_ps": 550, "percent_of_heat": 6.8}, {"branch": 2, "at": "q = (1/17, 0, 0)", "equivalent_wavevectors": 2, "frequency_cm-1": 19, "speed_km_per_s": 3.6, "lifetime_ps": 400, "percent_of_heat": 5.5}, {"branch": 2, "at": "q = (0, 0, 1/5)", "equivalent_wavevectors": 2, "frequency_cm-1": 22, "speed_km_per_s": 3.6, "lifetime_ps": 300, "percent_of_heat": 4.9}, {"branch": 1, "at": "q = (0, 1/13, 0)", "equivalent_wavevectors": 2, "frequency_cm-1": 18, "speed_km_per_s": 3.6, "lifetime_ps": 320, "percent_of_heat": 3.9}, {"branch": 2, "at": "q = (1/17, 1/13, 1/5)", "equivalent_wavevectors": 8, "frequency_cm-1": 34, "speed_km_per_s": 3.5, "lifetime_ps": 84, "percent_of_heat": 3.5}, {"branch": 2, "at": "q = (1/17, 0, 1/5)", "equivalent_wavevectors": 4, "frequency_cm-1": 29, "speed_km_per_s": 3.5, "lifetime_ps": 150, "percent_of_heat": 3.5}, {"branch": 1, "at": "q = (1/17, 0, 1/5)", "equivalent_wavevectors": 4, "frequency_cm-1": 28, "speed_km_per_s": 3.5, "lifetime_ps": 140, "percent_of_heat": 3.2}, {"branch": 3, "at": "q = (0, 1/13, 1/5)", "equivalent_wavevectors": 4, "frequency_cm-1": 45, "speed_km_per_s": 5.9, "lifetime_ps": 32, "percent_of_heat": 2.1}], "heat_capacity_weighted_anharmonic_linewidth_percent_of_frequency": 3.0, "cubic_forces_at_classical_thermal_displacements_percent_of_harmonic": 19, "four_phonon_percent_of_heat_carrying_phonons_scattering": 11, "tunnelling_percent_of_conductivity": 4}, "structure": {"cell": {"a": 3.803, "b": 5.39, "c": 11.43}, "sites": [["Mg", "2a", 0, 0, 0], ["Mg", "4i", 0, 0, 0.3417], ["Se", "4j", 0.5, 0, 0.1672], ["S", "2d", 0.5, 0, 0.5]], "relaxed_in": "r²SCAN", "starting_structure": "a calculated one from the Alexandria database"}, "ground_state": {"method": "r²SCAN", "program": "dft", "energy_above_hull_meV_per_atom": 18, "magnetic_order": "none"}, "notes_on_the_results": {"notes": ["The conductivity would be 14% higher without four-phonon scattering, and unchanged in the relaxation-time approximation.", "Our own correction for the longest sound waves, which phono3py's mesh samples poorly, gives 14% of the conductivity.", "Tunnelling isn't calculated again for the mean values without four-phonon scattering, with one isotope of each element and in grains, but is held at 0.25 W/(m K).", "By the fitted force constants, the lowest optical mode at Γ is 113 cm⁻¹, moving the atoms mostly along a, with 90% of its kinetic energy on Se and 10% on Mg (10% on Mg2); and the lowest mode of the waves that double the cell, at q = (0, 1/2, 1/2), is 86 cm⁻¹, moving the atoms mostly along a, with 83% of its kinetic energy on Se and 17% on Mg (11% on Mg1).", "A separate calculation of its harmonic spectrum, by frozen waves, found no imaginary mode at its own wavevectors."]}, "run_times": {"this_property": ["Drawing of randomly displaced supercells: 2 s on 4 vCPUs (Intel Xeon).", "r²SCAN single point, 156 runs: from 7 s (18 atoms, 18 k-points) to 32 s (30 atoms, 15 k-points) on 4 vCPUs (AMD EPYC), summing to 45 min.", "r²SCAN single point, 4 runs: from 8 s (18 atoms, 48 k-points) to 19 s (30 atoms, 36 k-points) on 16 vCPUs (AMD EPYC), summing to 55 s.", "r²SCAN DFPT permittivity and Born charges with their ground state (6 atoms, 128 k-points, further k-points of its own for the field's response): 57 s on 4 vCPUs (AMD EPYC).", "phono3py and FourPhonon, phonon Boltzmann transport with three-phonon scattering and randomly sampled four-phonon processes, after a fit of force constants to given forces (6 atoms, 2,210 three-phonon q-points): 6.3 min on 16 vCPUs (Intel Xeon).", "Together these used 5.0 vCPU-hours."]}}